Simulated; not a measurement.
{"formula": "AcSbS3", "space_group": "P2_1/m", "property": "refractive index and optical absorption", "method": {"name": "r²SCAN+rVV10 by independent particles, moved to HSE06's gap, without excitons, local fields, phonons or spin–orbit coupling", "program": "dft", "known_error": "In our tests on 54 crystals with direct gaps over 1.2 eV, it missed the refractive index measured below the gap by 3% on average, while Abbe numbers were about a quarter too high, and absorption near the edge was often only half the measured."}, "notes": ["Local fields, which are strong in a molecule or a molecular ion, would lower the index most along its bonds, and can halve the birefringence. If p, d or f levels of Sb form a band edge, spin–orbit coupling mixes them, which can brighten a weak or forbidden transition, though not one that parity forbids, and can shrink the spread between polarisations.", "The onsets share the error of HSE06's gap. In our tests on 150 semiconductors to which it gave 1 to 4 eV, HSE06 missed the measured gap by 0.3 eV on average, and was up to about 1 eV too narrow in ionic ones.", "Coordinates of k are in the reciprocal axes of the conventional cell.", "The remaining notes are on the crystal's structure and ground state.", "The gap in r²SCAN+rVV10 is typically 20 to 30% too narrow, by our tests."], "values": {"refractive_index_at_long_wavelengths": 2.68, "electronic_permittivity": 7.19, "refractive_index_at_589_nm": 2.9, "refractive_index_at_589_nm_by_polarisation": {"at 3° from c": 2.71, "along b": 2.87, "nearly perpendicular to the bc plane": 3.12}, "birefringence_at_long_wavelengths": 0.278, "birefringence_at_589_nm": 0.414, "abbe_number": null, "onset_of_direct_absorption_at_1_per_μm_eV": 2.82, "onset_above_band_gap_eV": 0.28, "onset_of_direct_absorption_at_10_per_μm_eV": 3.19, "direct_absorption_at_589_nm_per_μm": 0, "efficiency_of_an_ideal_solar_cell_0.5_μm_thick_by_direct_absorption_percent": 6.2}, "structure": {"cell": {"a": 5.571, "b": 6.697, "c": 7.191, "beta": 105.68}, "sites": [["Ac", "2e", 0.1799, 0.25, 0.2984], ["Sb", "2e", 0.4239, 0.25, 0.88], ["S", "2e", 0.8562, 0.25, 0.8767], ["S", "4f", 0.2995, 0.5216, 0.6555]], "relaxed_in": "r²SCAN+rVV10", "starting_structure": "a calculated one from the Alexandria database"}, "ground_state": {"method": "r²SCAN+rVV10", "program": "dft", "energy_above_hull_meV_per_atom": 0, "magnetic_order": "none"}, "notes_on_the_results": {"notes": ["Every transition is moved up by 0.51 eV, which makes the least direct gap 2.74 eV, as in HSE06. The band gap in HSE06 is 2.54 eV, and without phonons nothing is absorbed between the two.", "The transition across r²SCAN+rVV10's least direct gap, at the zone-boundary point k = (0.5, 0, 0), is forbidden or nearly so: its Kane energy 2|p|²/m is under 0.01 eV. The first transition at that point whose mean Kane energy is 1 eV or more lies 0.41 eV higher.", "Some polarisation reaches 1 per μm at 2.79 eV, and at 3.14 eV all of them do, a spread of 0.34 eV. The first polarisation lies nearly perpendicular to the bc plane and the last nearly perpendicular to the ab plane, 84° apart.", "Up to 10 eV, the mean ε₂, smoothed by 0.1 eV, has a peak of 12 at 6.0 eV.", "The mean index rises by 0.2241 from 656 to 486 nm, for an Abbe number of 8.5, which doesn't count, since the crystal absorbs at or near those wavelengths.", "Sunlight (AM1.5G) offers 5.7 mA/cm² above the band gap of 2.54 eV, of which a film 500 nm thick on a mirror, with no reflection at its front, absorbs 3.0 by direct transitions. With only the radiative loss of a perfect absorber with that gap, a film's efficiency would be 6.2%."]}, "run_times": {"this_property": ["HSE06 single point with band energies (10 atoms, 36 k-points, bands at 9 k-points): 20 s on 16 vCPUs (AMD EPYC).", "r²SCAN+rVV10 single point with independent-particle optics, 2 runs (10 atoms, 60 k-points): 53 s (1 k-point for the optics, 43 empty bands) and 20 min (72 empty bands, k·p interpolation between the k-points) on 4 vCPUs (Intel Xeon).", "Together these used 90 vCPU-minutes."]}}